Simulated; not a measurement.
{"formula": "RbPt4O8", "space_group": "R-3m", "property": "magnetic ground state among collinear orders", "method": {"name": "r²SCAN", "program": "dft", "known_error": "On oxides and halides that come out as metals without a U in our tests, it told rightly whether a magnet has a net moment or is an antiferromagnet in 25 of 44, and gave moments to 32 of 38 that have no magnetic order. Its competing phases and elements may have used any of our builds. Put on one zero, their energies agreed within 0.13 meV per atom in nine of ten, but about one magnetic run in fifty ended in another state."}, "notes": ["The moments are spins alone, and a site's is that within a sphere whose radius is about 0.4 of its atom's shortest bond.", "A label such as Pt1 counts that element's sites, in the structure's order.", "The values with spin–orbit coupling rest on a further run, with no atom moved and the spins started along c. All the others leave it out.", "The polarisation is averaged over about 0.1 eV.", "Without a U, r²SCAN can turn an insulating oxide or halide with moments into a metal.", "r²SCAN can give a metal moments that are too large, or that the real one lacks, and can choose the wrong order."], "caution": "Some of these results are doubtful; see the notes after them.", "structure": {"cell": {"a": 6.31, "c": 19.77}, "sites": [["Rb", "3a", 0, 0, 0], ["Pt", "3b", 0, 0, 0.5], ["Pt", "9d", 0.5, 0, 0.5], ["O", "6c", 0, 0, 0.2124], ["O", "18h", 0.1693, 0.8307, 0.118]], "relaxed_in": "r²SCAN", "starting_structure": "a calculated one from the Alexandria database"}, "values": {"magnetic_order": "ferromagnetic", "kind_of_order_is_decided_in_this_method": false, "net_moment_μB_per_formula_unit": 1.0, "magnetisation_T": 0.051, "site_moments_μB": {"Pt1": 0.07, "Pt2": 0.15, "O2": 0.05}, "spin_polarisation_at_fermi_level_percent": 100, "whole_band_gap_of_the_insulating_spin_eV": 2.11, "with_spin_orbit": {"sizes_of_spin_moments_μB": {"Pt": 0.13}, "net_spin_moment_μB_per_formula_unit": 0.99}, "without_it_on_the_same_k_points": {"sizes_of_spin_moments_μB": {"Pt": 0.13}, "net_spin_moment_μB_per_formula_unit": 1.0}, "list_of_orders": [{"order": "spins opposed in none of the Pt2–Pt2 pairs at 6.31 Å and all at 6.84 Å", "energy_meV_per_magnetic_atom": 0.0}, {"order": "parallel spins", "energy_meV_per_magnetic_atom": 0}, {"order": "spins opposed in 2/3 of the Pt2–Pt2 pairs at 6.31 Å (0.2 μB on only 1/3 of the Pt)", "energy_meV_per_magnetic_atom": 16.0}, {"order": "no moments", "energy_meV_per_magnetic_atom": 23}]}, "ground_state": {"method": "r²SCAN", "program": "dft", "energy_above_hull_meV_per_atom": 62}, "notes_on_the_results": {"notes": ["By their coarse meshes of k-points, the list's energies can be several meV off.", "The magnetic order is undecided, since the lowest states are too close to rank with confidence. One of them has opposed spins and no net moment, and the values are for another.", "No state is clearly lower than this one, of those found from ten collinear starts. The list's distances and energies, per magnetic atom, are from rougher runs with fewer k-points, on the structure relaxed from parallel spins. With the full k-points, and relaxed only where that promised a gain, the best other state lies 0.1 meV per magnetic atom lower. That is so slight that parallel spins are shown by convention. The atoms that count as magnetic here are 3/4 of the Pt.", "The ground state's Fermi level lies about 0.1 eV above a gap of about 1.8 eV, with 1 electron between them for every 13 atoms. It is a half-metal, with its gap in the minority spin."]}}